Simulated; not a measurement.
{"material": "AlN with Lu on 16.7% of the cation sites, as a (0001) film at -3% biaxial strain", "wanted": "its permittivity, stiffness and piezoelectric constants", "series": ["AlN with 8 X on cation sites, in a cell of 48 formula units, as a film at -3% strain: the element X changes", "AlN with n Lu on cation sites, in a cell of 48 formula units, as a film at -3% strain: the number n changes", "AlN with 8 Lu on cation sites, in a cell of 48 formula units, as a film: the strain changes"], "method": "Plane-wave PAW DFT in our DFT code, at 0 K, in a neutral periodic cell of 48 formula units, Al40Lu8N48, with a smooth cutoff centred at 570 eV (510 in HSE06). Structures were searched with the learned potential PET-MAD, and relaxed on the forces of r²SCAN+rVV10. The cations are in one fixed quasi-random arrangement. The film is a bulk cell with no surfaces, whose plane is held at this strain from the same composition's stress-free wurtzite phase (positive is tensile). Its height is free. Values in r²SCAN, PBEsol and LDA are each relaxed again in that functional, on its own lattice. Gaps are between the last filled and the first empty level on four k-points that include Γ, after a search for lower electronic states, and HSE06's are on the r²SCAN+rVV10 structures. Optical permittivities and Born charges are by perturbation theory, on k-points that our DFT code refines. The ions' harmonic response, the stiffness and the Berry phases are by finite differences on the k-point (¼, ¼, ¼).", "definitions": "Permittivities are relative and at fixed strain, stiffnesses are at fixed field, and piezoelectric constants are the proper ones. All are those of one domain, with no part from moving walls, hopping defects or a change of phase. Axis 3 is c, from a cation to the anion that it bonds along c, and the tensors are averaged about it. d33f = e33/C33 and e31f = e31 − e33·C13/C33 are a clamped film's, kt² = e33²/(e33² + ε₀·ε33·C33), and the sound speed is the longitudinal one at open circuit. Stiffnesses are the slopes of the stress in the strained state, and C13 is that of σ3. The effective polar frequency is that at which one vibration with all the Born charges' strength would give the ions' part of the permittivity. The shifts are means along axis 3, for a field or a strain along it, and linearity is tested only there. Coordinations are Hoppe's effective ones.", "known_errors": ["Mean errors of r²SCAN+rVV10 against measurements at room temperature, with marks that were set beforehand: undoped wurtzites' stiffness, 5% on 15 values (mark 10%); undoped wurtzites' piezoelectric constants, 17% on 6 values (mark 20%); undoped wurtzites' static permittivity, 8% on 5 values (mark 15%); AlScN's stiffness, 5% on 14 values (mark 10%) and 8% on 6 changes with doping (mark 50%); AlScN's piezoelectric constants e, 10% on 11 values (mark 20%) and 22% on 2 changes with doping (mark 50%); AlScN's piezoelectric constants d, 13% on 7 values (mark 30%); d33 in wurtzite alloys other than AlScN, 57% on 4 values (mark 30%), which misses; their gain in d33, 37% on 6 changes with doping (mark 50%); AlN alloys' coupling, 36% on 7 values (mark 30%) and 65% on 2 changes with doping (mark 50%), which misses; AlN alloys' sound speed, 6% on 5 values (mark 7%) and 20% on 3 changes with doping (mark 50%); AlN alloys' static permittivity, 19% on 8 values (mark 20%); wurtzites' optical permittivity, 12% on 11 values (mark 10%) and 37% on 5 changes with doping (mark 50%), which misses.", "For AlN and its alloys alone, the sizes were off by these amounts: static permittivity −35 to +15% (9 values); constants e −13 to +24% (14 values); constants d −22 to +28% (9 values); coupling −4 to +94% (7 values); stiffness −16 to +14% (19 values); optical permittivity −6 to −3% (3 values).", "Most alloys' measured values are films' or resonators', and laboratories differ by up to about half, so that error may not all be the method's. Strained films, GaN's piezoelectric constants and hosts other than AlN, GaN and ZnO weren't checked against measurements.", "Against denser k-meshes, in three alloys, the semilocal permittivities, stiffnesses and e33 moved by 0.2% at most, and the shears' e by under 2%.", "In 8 polar cells VASP, along our DFT code's patterns of shifts, differed on average by 12.6% in the ions' part of ε33, 1.2% in e33 and 0.3% in C33.", "In 12 nitride alloys, the standard deviation between two or three quasi-random arrangements was 0 to 8% in e33, 1 to 12% in d33f and 0 to 5% in ε33."], "phases": {"wurtzite": {"static_permittivity_33": {"r²SCAN+rVV10": 9.82, "r²SCAN": 9.86, "PBEsol": 10.42, "LDA": 10.18}, "static_permittivity_11": {"r²SCAN+rVV10": 8.32, "r²SCAN": 8.32, "PBEsol": 8.86, "LDA": 8.69}, "optical_permittivity_33": {"r²SCAN+rVV10": 4.82, "r²SCAN": 4.8, "PBEsol": 5.26, "LDA": 5.18}, "optical_permittivity_11": {"r²SCAN+rVV10": 4.62, "r²SCAN": 4.6, "PBEsol": 5.04, "LDA": 4.98}, "e33_C_per_m2": {"r²SCAN+rVV10": 1.13, "r²SCAN": 1.08, "PBEsol": 1.16, "LDA": 1.22}, "e31_C_per_m2": {"r²SCAN+rVV10": -0.77, "r²SCAN": -0.75, "PBEsol": -0.77, "LDA": -0.79}, "e15_C_per_m2": {"r²SCAN+rVV10": -0.56, "r²SCAN": -0.54, "PBEsol": -0.57, "LDA": -0.59}, "d33f_pm_per_V": {"r²SCAN+rVV10": 3.1, "r²SCAN": 2.99, "PBEsol": 3.43, "LDA": 3.45}, "e31f_C_per_m2": {"r²SCAN+rVV10": -1.17, "r²SCAN": -1.13, "PBEsol": -1.21, "LDA": -1.26}, "thickness_coupling_kt2_percent": {"r²SCAN+rVV10": 3.9, "r²SCAN": 3.6, "PBEsol": 4.1, "LDA": 4.5}, "C33_GPa": {"r²SCAN+rVV10": 364, "r²SCAN": 363, "PBEsol": 340, "LDA": 355}, "C11_GPa": {"r²SCAN+rVV10": 372, "r²SCAN": 372, "PBEsol": 347, "LDA": 363}, "C12_GPa": {"r²SCAN+rVV10": 173, "r²SCAN": 170, "PBEsol": 166, "LDA": 175}, "C13_GPa": {"r²SCAN+rVV10": 130, "r²SCAN": 127, "PBEsol": 127, "LDA": 135}, "C44_GPa": {"r²SCAN+rVV10": 84, "r²SCAN": 85, "PBEsol": 77, "LDA": 79}, "sound_speed_along_c_km_per_s": {"r²SCAN+rVV10": 8.68, "r²SCAN": 8.66, "PBEsol": 8.41, "LDA": 8.52}, "gap_eV": {"r²SCAN+rVV10": 4.3, "r²SCAN": 4.32, "PBEsol": 3.64, "LDA": 3.87, "HSE06": 5.07}, "lattice_constants_A": {"r²SCAN+rVV10": [3.111, 5.168], "r²SCAN": [3.115, 5.175], "PBEsol": [3.118, 5.176], "LDA": [3.093, 5.134]}, "what_explains_them_in_r²SCAN+rVV10": {"c_over_a": 1.661, "mean_u": 0.3757, "least_and_most_buckling_of_a_column_A": [0.37, 0.75], "volume_per_cation_site_A3": 21.65, "density_g_per_cm3": 5.034, "by_element": {"Al": {"coordination": 4.0, "bond_A": 1.879, "bader_charge_e": 2.5, "born_charge_11_33_e": [2.57, 2.69], "shift_against_N_pm_per_MV_per_cm": 0.2, "shift_against_N_pm_per_percent_of_strain": 0.6}, "Lu": {"coordination": 4.0, "bond_A": 2.122, "bader_charge_e": 1.91, "born_charge_11_33_e": [2.91, 3.06], "shift_against_N_pm_per_MV_per_cm": 0.27, "shift_against_N_pm_per_percent_of_strain": 2.16}, "N": {"coordination": 3.7, "bond_A": 1.897, "bader_charge_e": -2.4, "born_charge_11_33_e": [-2.63, -2.75]}}, "mean_stress_in_the_plane_GPa": -12.4, "effective_polar_frequency_11_33_per_cm": [659, 593], "ions'_part_of_the_permittivity_33": {"linear": 5.0, "between fields of ±1 MV/cm": 5.0}, "with_the_ions_clamped": {"e33_C_per_m2": -0.64, "C33_GPa": 466}, "ions'_part_of_e33_C_per_m2": {"linear": 1.77, "between strains of ±0.5%": 1.77}}}}, "changes": {"from": "AlN with Lu on 16.7% of the cation sites, as a (0001) film at 0% biaxial strain", "the wurtzite phase's static permittivity along c": {"r²SCAN+rVV10": -0.86, "r²SCAN": -0.86, "PBEsol": -0.96, "LDA": -0.93, "methods_agree_on_the_sign": "yes"}, "the wurtzite phase's e33, in C/m²": {"r²SCAN+rVV10": -0.72, "r²SCAN": -0.72, "PBEsol": -0.77, "LDA": -0.79, "methods_agree_on_the_sign": "yes"}, "the wurtzite phase's d33 with its plane clamped, in pm/V": {"r²SCAN+rVV10": -3.27, "r²SCAN": -3.19, "PBEsol": -3.83, "LDA": -3.8, "methods_agree_on_the_sign": "yes"}, "the wurtzite phase's thickness coupling kt², in %": {"r²SCAN+rVV10": -7.2, "r²SCAN": -6.9, "PBEsol": -8.1, "LDA": -8.4, "methods_agree_on_the_sign": "yes"}, "the wurtzite phase's C33, in GPa": {"r²SCAN+rVV10": 73, "r²SCAN": 72, "PBEsol": 74, "LDA": 78, "methods_agree_on_the_sign": "yes"}}, "r²SCAN+rVV10_structure_of_the_wurtzite_phase": {"cell_A": [[9.332, 0.0, 0.0], [0.0, 10.776, 0.0], [0.0, 0.0, 10.335]], "fractional_positions": {"Al": "0.0020 0.0004 0.9984; 0.1631 0.2475 0.9976; 0.9978 0.1626 0.2462; 0.1621 0.4094 0.2455; 0.9939 0.9999 0.4987; 0.1565 0.2509 0.4958; 0.9974 0.1660 0.7484; 0.1615 0.4098 0.7529; 0.0060 0.5030 0.9944; 0.1590 0.7541 0.0040; 0.0027 0.6733 0.2474; 0.1601 0.9245 0.2459; 0.9955 0.5008 0.5067; 0.1555 0.7559 0.4988; 0.9965 0.6678 0.7490; 0.1567 0.9201 0.7537; 0.3291 0.9991 0.9988; 0.4991 0.2510 0.0052; 0.3297 0.1726 0.2438; 0.5076 0.4040 0.2467; 0.5058 0.2461 0.4921; 0.3288 0.1606 0.7522; 0.3293 0.4915 0.0134; 0.5000 0.7514 0.9988; 0.5017 0.9259 0.2533; 0.5069 0.7540 0.5092; 0.5010 0.9193 0.7508; 0.8335 0.2526 0.9923; 0.6706 0.1622 0.2551; 0.6737 0.9973 0.4993; 0.8336 0.2485 0.5060; 0.6678 0.1626 0.7422; 0.8392 0.4178 0.7509; 0.6672 0.5013 0.9985; 0.8412 0.7496 0.9942; 0.8405 0.9188 0.2536; 0.6740 0.4996 0.5109; 0.8354 0.7490 0.5070; 0.6737 0.6713 0.7508; 0.8386 0.9155 0.7457", "Lu": "0.3310 0.0049 0.4982; 0.5050 0.4020 0.7558; 0.3301 0.6708 0.2396; 0.3312 0.4931 0.4866; 0.3266 0.6716 0.7583; 0.6688 0.0026 0.0001; 0.8430 0.4135 0.2530; 0.6699 0.6738 0.2537", "N": "0.9980 0.0036 0.1830; 0.1592 0.2466 0.1816; 0.9944 0.1639 0.4348; 0.1361 0.4085 0.4257; 0.9978 0.0045 0.6838; 0.1637 0.2457 0.6854; 0.9985 0.1655 0.9332; 0.1668 0.4122 0.9380; 0.0218 0.5141 0.1755; 0.1491 0.7672 0.1821; 0.9961 0.6634 0.4356; 0.1461 0.9143 0.4271; 0.0038 0.5009 0.6920; 0.1442 0.7627 0.6808; 0.0041 0.6658 0.9318; 0.1648 0.9173 0.9388; 0.3315 0.0049 0.1911; 0.5052 0.2391 0.1878; 0.3292 0.1917 0.4251; 0.5286 0.4078 0.4317; 0.3272 0.9948 0.7054; 0.4956 0.2213 0.6718; 0.3331 0.1678 0.9396; 0.4967 0.4175 0.9603; 0.3354 0.4746 0.1989; 0.5035 0.7753 0.1741; 0.3325 0.6879 0.4530; 0.5172 0.9114 0.4348; 0.3202 0.4888 0.6904; 0.5159 0.7585 0.6896; 0.3285 0.6615 0.9733; 0.4837 0.9100 0.9306; 0.6722 0.9993 0.2077; 0.8318 0.2322 0.1755; 0.6728 0.1631 0.4398; 0.8341 0.4146 0.4616; 0.6712 0.9972 0.6894; 0.8331 0.2505 0.6902; 0.6625 0.1876 0.9230; 0.8374 0.4203 0.9392; 0.6573 0.4941 0.1774; 0.8505 0.7613 0.1769; 0.6687 0.6645 0.4612; 0.8352 0.9117 0.4402; 0.6817 0.5077 0.6931; 0.8364 0.7514 0.6896; 0.6685 0.6689 0.9389; 0.8513 0.9099 0.9270"}}, "run_times": ["one phase's search with PET-MAD, and its r²SCAN+rVV10 relaxations in our DFT code (96 atoms): 242 s on 4 vCPUs (AMD EPYC).", "one phase's search with PET-MAD, and its r²SCAN+rVV10 relaxations in our DFT code (96 atoms): 133 s on 8 vCPUs (AMD EPYC).", "one phase's r²SCAN+rVV10 relaxations in our DFT code as a clamped film, with starts and steps from PET-MAD (96 atoms): 162 s on 8 vCPUs (Intel Xeon).", "r²SCAN+rVV10 relaxations and responses to fields and strains, for 1 phase, in our DFT code (96 atoms): 2,460 s on 16 vCPUs (Intel Xeon).", "the phases relaxed again in r²SCAN, in our DFT code, with steps from PET-MAD (96 atoms): 73 s on 8 vCPUs (AMD EPYC 9755).", "r²SCAN relaxations and responses to fields and strains, for 1 phase, in our DFT code (96 atoms): 1,065 s on 16 vCPUs (Intel Xeon).", "the phases relaxed again in PBEsol, in our DFT code, with steps from PET-MAD (96 atoms): 160 s on 8 vCPUs (Intel Xeon).", "PBEsol relaxations and responses to fields and strains, for 1 phase, in our DFT code (96 atoms): 411 s on 16 vCPUs (AMD EPYC).", "the phases relaxed again in LDA, in our DFT code, with steps from PET-MAD (96 atoms): 148 s on 8 vCPUs (Intel Xeon).", "LDA relaxations and responses to fields and strains, for 1 phase, in our DFT code (96 atoms): 530 s on 16 vCPUs (Intel Xeon).", "HSE06 single points in our DFT code, with a search for lower electronic states (96 atoms): 460 s on 16 vCPUs (Intel Xeon)."]}